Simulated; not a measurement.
{"formula": "Y2Rh5AgGe2", "space_group": "P4/mbm", "property": "Bader charges", "method": {"name": "r²SCAN, with Bader's analysis of the density", "program": "our DFT code", "known_error": "In our tests on over 100 crystals, our DFT code's and VASP's mean charges of an element differed by 0.01 e in the median, and by about 0.3 e at most, in perchlorates, where our DFT code's match a calculation with all the electrons."}, "notes": ["Sites are numbered by element in the order of the structure's list, and are given only where an element's atoms differ by 0.05 e or more.", "A Bader charge is not an oxidation state: in a salt it's usually smaller, and in an alloy it also counts how the atoms share the space.", "Our own script averages the atoms' charges, and gives any maximum of the density on a bond between two like atoms of a non-metal or metalloid to those atoms.", "Electrons between the atoms, as in an electride, count as an atom's unless the density has a maximum there."], "values": {"mean_charges_e": {"Y": 1.75, "Rh": -0.69, "Ag": -0.16, "Ge": 0.05}, "charges_of_unlike_sites_e": {"Rh1": -0.81, "Rh2": -0.66}, "mean_basin_volumes_Å3": {"Y": 14.2, "Rh": 19.2, "Ag": 17.8, "Ge": 13.4}}, "structure": {"cell": {"a": 9.743, "c": 3.557}, "sites": [["Y", "4g", 0.1737, 0.6737, 0], ["Rh", "2c", 0, 0.5, 0.5], ["Rh", "8j", 0.0681, 0.2106, 0.5], ["Ag", "2a", 0, 0, 0], ["Ge", "4g", 0.3744, 0.8744, 0]], "relaxed_in": "r²SCAN", "starting_structure": "a calculated one from the Alexandria database"}, "ground_state": {"method": "r²SCAN", "program": "our DFT code", "energy_above_hull_meV_per_atom": 67, "magnetic_order": "none"}, "run_times": {"this_property": ["Our DFT code, r²SCAN single point with Bader charges (20 atoms, 252 k-points): 88 s on 16 vCPUs (Intel Xeon)."]}}